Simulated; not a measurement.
{"formula": "Y3Ru3InGa8", "space_group": "Pm-3m", "property": "orbital make-up of the electronic states", "method": {"name": "r²SCAN, with Löwdin's projections of the states", "program": "our DFT code", "known_error": "In our tests on 61 crystals, our DFT code and VASP agreed within 0.05 eV on a centre and 1 point on a share nine times in ten, but another choice of orbitals often changes a share by 10 to 60% of itself, and typically moves a centre by 0.1 eV, or by 0.3 for an early metal's d and 0.7 for a metal's p."}, "notes": ["Our DFT code projects the states on free atoms' orbitals, made orthogonal by Löwdin's method, and our own script averages over energy, so counts and shares are approximate.", "A shell's centre is the mean energy of the middle 80% of its filled states, over all its element's atoms, and its marks are the means around their 10% and 90% points. Its count includes its share of the bonds, so a formally empty shell has one too.", "Energies are from the Fermi level, and states are counted down to −12 eV, or −17 for Y 4d, In 5s, In 5p, Ga 4s and Ga 4p. A shell may have gaps between its marks, so its centre is a mean and needn't be a level. Weight in a distant band can pull a mark far out, and the centre too.", "Densities of states are of both spins, and are converged to about 5%, except beside narrow peaks and in dips. Those at the Fermi level are averaged over about 0.1 eV, so beside a steep edge they take in its tail.", "The rest of the states lies in shells that aren't named, such as most elements' outer s, or in no orbital, as between the atoms. Most metals' empty p shells aren't projected on, so their neighbours' counts and shares take in part of that weight.", "The d shell of Y is wide enough to take in part of the neighbours' states, so its weight in the filled states and at the Fermi level can be too high.", "These states are calculated without spin–orbit coupling, which would split In 5p."], "values": {"filled_shells": {"Y 4d": {"electrons_per_atom": 2.3, "centre_eV": -2.6, "lower_mark_eV": -6.7, "upper_mark_eV": -0.5}, "Ru 4d": {"electrons_per_atom": 7.4, "centre_eV": -2.03, "lower_mark_eV": -4.3, "upper_mark_eV": -0.7}, "In 5s": {"electrons_per_atom": 1.1, "centre_eV": -5.29, "lower_mark_eV": -7.9, "upper_mark_eV": -2.1}, "In 5p": {"electrons_per_atom": 1.9, "centre_eV": -2.64, "lower_mark_eV": -7.0, "upper_mark_eV": -0.3}, "Ga 4s": {"electrons_per_atom": 1.0, "centre_eV": -6.79, "lower_mark_eV": -9.5, "upper_mark_eV": -2.8}, "Ga 4p": {"electrons_per_atom": 2.0, "centre_eV": -3.31, "lower_mark_eV": -7.6, "upper_mark_eV": -0.8}}, "states_at_the_fermi_level_per_eV_per_atom": 0.34, "mean_states_per_eV_per_atom_in_ranges_from_the_fermi_level": {"−1.5 to 0 eV": 0.69, "−0.3 to 0 eV": 0.54, "0 to 0.3 eV": 0.28, "0 to 1.5 eV": 0.35}, "shares_at_the_fermi_level_percent": {"Ru 4d": 40, "Ga 4p": 24, "Y 4d": 20, "Ga 4s": 7, "In 5p": 6, "the rest": 3}, "states_at_the_fermi_level_per_eV_per_atom_of_its_element": {"Y 4d": 0.34, "Ru 4d": 0.67, "In 5s": 0.014, "In 5p": 0.32, "Ga 4s": 0.042, "Ga 4p": 0.15}}, "structure": {"cell": {"a": 6.418}, "sites": [["Y", "3c", 0, 0.5, 0.5], ["Ru", "3d", 0.5, 0, 0], ["In", "1b", 0.5, 0.5, 0.5], ["Ga", "8g", 0.2078, 0.2078, 0.2078]], "relaxed_in": "r²SCAN", "starting_structure": "a calculated one, made by putting other elements into a structure from the Materials Project or the Crystallography Open Database and relaxing it with the learned potential PET-OMat"}, "ground_state": {"method": "r²SCAN", "program": "our DFT code", "energy_above_hull_meV_per_atom": 0, "magnetic_order": "none"}, "notes_on_the_results": {"notes": ["Within 1.5 eV of the Fermi level the density of states, per eV and atom and averaged over about 0.1 eV, is highest (1.14) at −1.45 eV. Within 1.5 eV of the Fermi level it is lowest (0.21) at +0.90 eV."]}, "run_times": {"this_property": ["Our DFT code, r²SCAN single point with density of states (15 atoms, 6×6×6 k-mesh, 10×10×10 k-mesh for the density of states): 15 s on 16 vCPUs (AMD EPYC)."]}}